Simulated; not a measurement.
{"formula": "AlAs", "crystal": "AlAs", "space_group": "F-43m", "property": "how much a point defect lowers the lattice thermal conductivity", "of": {"defect": "O between the atoms", "charge": 0, "unpaired_electrons": 0, "masses_amu": {"O": 16.0}, "1e20_per_cm3_as_percent_of_the_atoms": 0.23}, "series": ["Defects between the atoms in AlAs, at a charge of 0, as scatterers of heat", "O between the atoms in AlAs, at each charge, as a scatterer of heat", "O between the atoms in different crystals, at a charge of 0, as a scatterer of heat"], "method": {"programs": "VASP 6.6.1 for the forces, phono3py 4.13 for three-phonon scattering and the Boltzmann equation, FourPhonon 1.3 for four-phonon scattering, and our own scripts for the sum over the three lowest branches, isotope scattering (by Tamura's formula), relaxations, force constants and T-matrix", "steps": ["The defect's spin and starting structure were taken from a separate search of ours in VASP, among several structures. By that search's energies in r²SCAN, set against HSE06's band edges, this is its stable charge for Fermi levels from 0 to 1.05 eV above the valence-band top, in a gap of 2.09 eV.", "It was relaxed in r²SCAN in supercells of 64 and 216 sites, and from r²SCAN's structure in HSE06 and in PBEsol in 64, each at that method's own lattice constants. Since one k-point can distort a defect in the small supercell, r²SCAN relaxed it there with 4 symmetric ones, and the force that one alone then leaves was taken out of the other two methods' relaxations. Its distances and stretching constants are given for the large supercell in r²SCAN, and for the small one in the other two.", "In each of those, force constants were calculated for the guest and its first neighbours, and for any far-moved or spin-bearing atoms and their neighbours, by moves of ±0.02 Å, with symmetry used for equivalent atoms. In r²SCAN's small supercell that was done for the nearest 17 atoms, out to about the second neighbours, and every method takes the outer ones' part from there. HSE06 and PBEsol take the change from the small supercell to the large one from r²SCAN. Further out, to about 11 Å, the change in the force constants comes from the defect's strain and the pure crystal's third-order constants.", "Each phonon's rate of scattering is the T-matrix's, which holds to all orders for one defect in an endless crystal (after Mingo and others, 2010). It's averaged over the defect's orientations, multiplied by the concentration, and added to the phonon's other rates. A rate that is given for a frequency is a weighted mean over the phonons within about 12% of it, each scaled to it as the fourth power (or within about 20% and as the square, for the pure crystal's). So near a sharp resonance it can be far from the rate at that very frequency. Mass and bonds interfere, so their separate parts don't add up to the whole. A resonance here is a frequency at which one scattering channel's phase shift rises through an odd multiple of π/2, where that channel scatters as strongly as it can. It may be sharp or very broad, and is counted only if the shift goes on by at least 0.1π before it falls back. The shifts are found with the crystal's spectrum smoothed over about 0.2% of its highest frequency, so a resonance that needs a sharper feature of that spectrum, such as a flat band's edge, isn't counted. In 200 tests on coarser grids of frequencies and wavevectors, 96% gave the same result within 3%. In the others the lowest resonance moved by up to 60%, or was found on only one grid.", "The pure crystal was relaxed in each method, at 0 K and with no thermal expansion. HSE06's was relaxed in r²SCAN with the hybrid's change in the forces and stress added, as found in a supercell of 64 atoms.", "Its harmonic force constants come from moving each atom by ±0.02 Å, in r²SCAN in a supercell of 216 atoms. HSE06's and PBEsol's are those, plus the method's own difference from r²SCAN in 64 atoms. Each supercell has one k-point, away from Γ, and a cutoff of 420 eV. The dipoles' long-range part has VASP's Born charges in PBEsol, and the electronic permittivity in r²SCAN from our DFT code. It's multiplied by 0.99 in HSE06 and 0.89 in PBEsol, as fitted to their distant force constants.", "Its third- and fourth-order constants were fitted to the forces in small, randomly shaken supercells, in r²SCAN and in PBEsol. HSE06 has no fit of its own. It takes r²SCAN's, with the third order multiplied by 1.01, the ratio of the two methods' cubic forces in one shaken supercell.", "The conductivity is the lattice's alone, with three-phonon, four-phonon and natural isotope scattering, and is a mean over directions unless one is named. Relaxation times were summed over a mesh of 29,791 wavevectors, except in the three lowest branches, which our own script summed over 6,000 distinct ones that crowd towards Γ. There the three- and four-phonon rates are interpolated, with the three-phonon ones near Γ calculated on meshes two and four times as fine. For longer waves than were calculated, both are taken to fall as the square of the frequency. What the full solution of the Boltzmann equation adds to the relaxation times' result was taken from a mesh of 9,261 wavevectors, and the tunnelling between branches was added."], "known_error": "This method missed our pass mark against measurements at 300 K. For 11 impurities that give few free carriers, r²SCAN's added thermal resistivity is typically off by a factor of 1.6, either way, where the mark was 1.5. The worst three are off by 2.5 to 3, and the conductivity itself typically by 22%. Of 21 pairs of their samples that differ clearly, 15 are in the right order. A twelfth impurity gave no result. No interstitial is in that check. The change in the force constants is cut off beyond the nearest atoms, in every method alike. Against r²SCAN's own forces for a frozen sound wave, on ten dopants, that put the bonds' part of the scattering off by about 10% in the middle of the acoustic band, and by a typical factor of 1.5 (2.7 at worst) at the lowest frequencies tested, either way. Against published calculations of 12 defects, r²SCAN's added resistivity is within 40% for nine. For three shallow dopants it's about two to four times smaller than theirs, which we haven't explained."}, "results": {"r²SCAN": {"mean_conductivity_at_300_K_W_per_m_K": {"pure": 99.9, "1e17 per cm³": 99.7, "1e18 per cm³": 97.7, "1e19 per cm³": 83.4, "1e20 per cm³": 44.4, "1e21 per cm³": 15.9}, "defects_per_cm3_that_lower_it_by": {"a tenth": 5.3e+18, "half": 7.3e+19}, "with_1e20_defects_per_cm3": {"fall_at_300_K_percent": 56, "added_thermal_resistivity_at_300_K_m_K_per_kW": 13, "conductivity_at_300_K_with_part_of_the_scattering_W_per_m_K": {"the change of the bonds alone, as if the guest had no mass": 44.9}, "other_conductivities_W_per_m_K": {"at 200 K": {"pure": 173, "with_defects": 61.7}, "at 400 K": {"pure": 68.4, "with_defects": 35.3}, "at 600 K": {"pure": 39.9, "with_defects": 25.1}, "with boundaries that limit free paths to 20 nm, at 300 K": {"pure": 9.52, "with_defects": 7.42}, "with boundaries that limit free paths to 100 nm, at 300 K": {"pure": 27.6, "with_defects": 16.3}, "with boundaries that limit free paths to 1000 nm, at 300 K": {"pure": 68.7, "with_defects": 30.3}}, "below_which_half_of_the_heat_is_carried_by_relaxation_times_at_300_K": {"frequency_THz": {"pure": 2.5}, "free_path_nm": {"pure": 350}}, "mean_scattering_rates_of_phonons_at_300_K_per_ns": {"0.5 THz": {"by_the_defects": 6.9, "by_their_bonds_alone": 0.022, "in_the_pure_crystal": 1.0}, "1 THz": {"by_the_defects": 0.26, "by_their_bonds_alone": 9.6, "in_the_pure_crystal": 3.3}, "1.5 THz": {"by_the_defects": 1.7, "by_their_bonds_alone": 3.3, "in_the_pure_crystal": 4.8}, "2 THz": {"by_the_defects": 35, "by_their_bonds_alone": 19, "in_the_pure_crystal": 7.1}, "3 THz": {"by_the_defects": 49, "by_their_bonds_alone": 49, "in_the_pure_crystal": 18}, "4 THz": {"by_the_defects": 47, "by_their_bonds_alone": 33, "in_the_pure_crystal": 54}}}, "lowest_resonance": {"frequency_THz": 0.56}, "the_guest's_neighbours": [{"to": "1 Al", "distance_Å": 1.69, "stretching_constant_eV_per_Å2": 22.7}, {"to": "1 As", "distance_Å": 1.77, "stretching_constant_eV_per_Å2": 22.9}, {"to": "1 As", "distance_Å": 3.01, "stretching_constant_eV_per_Å2": 1.6}, {"to": "1 Al", "distance_Å": 3.04, "stretching_constant_eV_per_Å2": 0.2}, {"to": "1 Al", "distance_Å": 3.11, "stretching_constant_eV_per_Å2": 0.3}], "principal_stiffnesses_against_moving_that_atom_alone_eV_per_Å2": {"O": [0.4, 3.3, 48.7]}}, "HSE06": {"no_result": "Set in the endless crystal, the defect's force constants in HSE06 leave one distortion unstable, though the supercell showed no clear instability. So it lies too near an instability for harmonic scattering rates."}, "PBEsol": {"mean_conductivity_at_300_K_W_per_m_K": {"pure": 70.6, "1e17 per cm³": 70.5, "1e18 per cm³": 69.7, "1e19 per cm³": 63.2, "1e20 per cm³": 39.3, "1e21 per cm³": 15.6}, "defects_per_cm3_that_lower_it_by": {"a tenth": 9.4e+18, "half": 1.4e+20}, "with_1e20_defects_per_cm3": {"fall_at_300_K_percent": 44, "added_thermal_resistivity_at_300_K_m_K_per_kW": 11, "conductivity_at_300_K_with_part_of_the_scattering_W_per_m_K": {"the change of the bonds alone, as if the guest had no mass": 40.2}, "other_conductivities_W_per_m_K": {"at 200 K": {"pure": 122, "with_defects": 56.4}, "at 400 K": {"pure": 48.3, "with_defects": 30.4}, "at 600 K": {"pure": 28.2, "with_defects": 20.6}, "with boundaries that limit free paths to 20 nm, at 300 K": {"pure": 8.2, "with_defects": 6.5}, "with boundaries that limit free paths to 100 nm, at 300 K": {"pure": 21.5, "with_defects": 13.8}, "with boundaries that limit free paths to 1000 nm, at 300 K": {"pure": 47.8, "with_defects": 25.9}}, "below_which_half_of_the_heat_is_carried_by_relaxation_times_at_300_K": {"frequency_THz": {"pure": 2.1}, "free_path_nm": {"pure": 310}}, "mean_scattering_rates_of_phonons_at_300_K_per_ns": {"0.5 THz": {"by_the_defects": 0.033, "in_the_pure_crystal": 1.4}, "1 THz": {"by_the_defects": 0.27, "by_their_bonds_alone": 0.66, "in_the_pure_crystal": 3.4}, "1.5 THz": {"by_the_defects": 2.7, "by_their_bonds_alone": 3.5, "in_the_pure_crystal": 5.1}, "2 THz": {"by_the_defects": 45, "by_their_bonds_alone": 36, "in_the_pure_crystal": 14}, "3 THz": {"by_the_defects": 46, "by_their_bonds_alone": 40, "in_the_pure_crystal": 35}, "4 THz": {"by_the_defects": 40, "by_their_bonds_alone": 42, "in_the_pure_crystal": 43}}}, "lowest_resonance": {"frequency_THz": 0.24}, "the_guest's_neighbours": [{"to": "1 Al", "distance_Å": 1.71, "stretching_constant_eV_per_Å2": 20.2}, {"to": "1 As", "distance_Å": 1.79, "stretching_constant_eV_per_Å2": 19.9}, {"to": "1 As", "distance_Å": 2.96, "stretching_constant_eV_per_Å2": 1.5}, {"to": "1 Al", "distance_Å": 2.96, "stretching_constant_eV_per_Å2": 0.1}, {"to": "1 Al", "distance_Å": 3.11, "stretching_constant_eV_per_Å2": 0.3}], "principal_stiffnesses_against_moving_that_atom_alone_eV_per_Å2": {"O": [0.3, 3.6, 43.0]}}}, "structure": {"host": {"cell_in_Å": {"r²SCAN": {"a": 5.677}, "HSE06": {"a": 5.676}, "PBEsol": {"a": 5.682}}, "sites_in_r²SCAN": [["Al", "4a", 0.0, 0.0, 0.0], ["As", "4c", 0.25, 0.25, 0.25]], "starting_structure": "a measured one from the Crystallography Open Database"}, "the_guest's_place_in_r²SCAN_as_fractions_of_the_cell": [0.591, 0.296, 0.895], "nearby_atoms_in_r²SCAN_in_Å_from_the_guest_with_x_along_a_and_y_in_the_plane_of_a_and_b": [["O", 0.0, 0.0, 0.0], ["Al", -0.74, 1.29, 0.81], ["As", 1.22, -0.59, -1.14], ["As", -2.08, -0.22, 2.16], ["Al", -0.49, -1.82, -2.39], ["Al", 2.46, -1.81, 0.57], ["As", -1.99, 2.64, -0.8], ["As", 0.88, 2.63, 2.06], ["Al", 2.4, 1.2, -2.32], ["As", -1.91, -3.07, -0.82], ["Al", -3.34, -1.64, 0.62], ["As", 0.9, -3.07, 2.0], ["Al", -0.54, -1.64, 3.43], ["As", -1.92, -0.26, -3.64], ["Al", -3.34, 1.16, -2.21], ["As", 3.73, -0.26, 2.0], ["Al", 2.3, 1.16, 3.42]]}, "notes": {"on all the methods": ["These values are for this defect alone, spread at random, with no clusters or precipitates. The higher concentrations may be far more than the crystal can dissolve.", "Spin–orbit coupling is left out.", "In r²SCAN, the added resistivity at 1e20 per cm³ changes by 0.95% without the finest mesh of wavevectors, by relaxation times, and by under 0.1% if the second neighbours' own force constants come from the strain alone.", "In the small supercell, one k-point leaves a force of up to 0.15 eV/Å in r²SCAN on the structure that was relaxed with several. So the defect feels its periodic images strongly there, and the other methods' differences from r²SCAN are less sure.", "The pure crystal's own force constants and scattering rates were calculated once beforehand, in 100 core-hours, which the runs below leave out."], "on r²SCAN": ["The guest is held so loosely that it would move by 0.89 Å (root mean square) along its softest direction at 300 K, against 0.09 Å in the pure crystal. Harmonic force constants describe that poorly, so these values are rough."], "on PBEsol": ["The guest is held so loosely that it would move by 2.05 Å (root mean square) along its softest direction at 300 K, against 0.09 Å in the pure crystal. Harmonic force constants describe that poorly, so these values are rough."]}, "run_times": ["r²SCAN relaxation in VASP, 3 runs (65 to 217 atoms): 698 to 1,657 s each on 32 vCPUs (AMD EPYC).", "r²SCAN relaxation in VASP (65 atoms): 105 s on 16 vCPUs (AMD EPYC).", "r²SCAN force constants in VASP, 2 runs (65 atoms): 851 to 2,072 s each on 16 vCPUs (AMD EPYC, Intel Xeon).", "the change in the force constants, and the supercell's stability, 4 runs: 1 to 2 s each on 4 vCPUs (AMD EPYC, Intel Xeon).", "r²SCAN force constants in VASP, 7 runs (217 atoms): 1,378 to 3,367 s each on 32 vCPUs (AMD EPYC, Intel Xeon).", "the T-matrix, and the Boltzmann equation in phono3py, 2 runs: 373 to 532 s each on 16 vCPUs (AMD EPYC).", "the scattering's phase shifts, for any resonances, 2 runs: 71 to 72 s each on 16 vCPUs (AMD EPYC).", "HSE06 relaxation in VASP (65 atoms): 1,496 s on 16 vCPUs (AMD EPYC).", "HSE06 force constants in VASP, 2 runs (65 atoms): 1,935 to 3,724 s each on 16 vCPUs (AMD EPYC).", "the T-matrix, and the Boltzmann equation in phono3py, with no result: 19 s on 16 vCPUs (AMD EPYC).", "PBEsol relaxation in VASP (65 atoms): 120 s on 16 vCPUs (AMD EPYC).", "PBEsol force constants in VASP (65 atoms): 428 s on 16 vCPUs (Intel Xeon)."]}